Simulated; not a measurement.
{"material": "amorphous Ta₀.₇La₀.₃O₂.₂ on monolayer MoSe₂", "family": "amorphous insulators on monolayer channels", "design": {"channel": "MoSe2", "host": "Ta", "guest": "La", "share": 0.3, "nitrogen": 0}, "what": "one periodic stack of amorphous Ta₀.₇La₀.₃O₂.₂ and monolayer MoSe₂, with two interfaces", "formula": "La11Mo12Ta25H8O83Se24", "method": "A stack is periodic, with one perfect trigonal prismatic sheet of 12 formula units between the two faces of a film of the insulator. The film was melted and quenched alone by the learned potential PET-MAD, with every mass set to 25 u, and four hydrogens on each face, which extra anions balance (two H₂O in an oxide). Restraints kept it within 21 Å, the anions apart, and each hydrogen on an anion near its face. That potential, with D3's dispersion, laid the sheet on the film and set the stack's height. Then r²SCAN+rVV10 relaxed its atoms for up to about eight steps at Γ, and r²SCAN at one other k-point lined up the sheet and the film's middle by the potentials at their atoms. The insulator's edges are medians over 6 cells of the glass alone, which PET-MAD quenched and r²SCAN relaxed. They are from PBE0 with 1/ε∞ of exact exchange, in one snapshot of PET-MAD's zero-point and 300 K vibrations. The sheet is cut from the 2H crystal, as r²SCAN+rVV10 relaxes that. Its edges are the free sheet's in HSE06, each moved as spin–orbit coupling moves r²SCAN's. The code is our DFT code, but for the crystal, the spin–orbit shifts and the glass's ε∞, which are VASP's.", "check_against_measurements": {"summary": "This method failed its check, against 20 barriers for holes by photoemission on MoS₂ and WS₂ of one or more layers. A change of insulator was 1.31 eV off (root mean square), where 0.5 was allowed and predicting no change gives 1.28. The values were 1.0 eV off, and the worst, one each of TiO₂ and ZnO, 2.5 eV. Three changes of channel on silica were 0.95 eV off, against 0.57. Six conduction edges by internal photoemission were from 0.4 eV too low to 1.4 eV too high. These figures are from before hydrogen was tethered to the anions in the melt. The channel's gap, which the barrier for electrons subtracts, is unchecked, as are the density, the permittivity and the bonds.", "properties": {}}, "caveats": ["The barriers rest on the dipoles of the film's faces, which the potential and the assumed amount of hydrogen set, and the standard errors leave that out. The potential feels no long-range field, and nothing keeps a film unpolarised. So a stack's barriers are for the film's middle, between faces whose own can differ by 2 eV. An insulator that is grown on a sheet may meet it quite differently, and its screening of the sheet's gap isn't included.", "A stack has a gap if r²SCAN gives it over 0.3 eV at its one k-point. The others are averaged in, and the mean is unsound if they are the majority.", "By our own rule, a cell is partly crystallised if its cations' strongest Bragg peak is over half a perfect crystal's. Glassy ones have 0.15 to 0.4 of it, and some lie between.", "The hybrid's gaps of these glasses can miss those of real films by about 2 eV either way. Silica's is 9.9 eV against a measured 8.9 (Afanas'ev and Stesmans, 2000).", "The quick quench leaves defects in some films, such as molecules of water, or silicon with under four anions."], "this_stack": {"electron_barrier_ev": 1.595, "hole_barrier_ev": 2.334, "r2scan_gap_at_one_k_point_ev": 1.996}, "mean_of_all_stacks": {"electron_barrier_ev": 1.493, "hole_barrier_ev": 2.435, "percent_with_a_gap": 100.0}, "partly_crystallised": false, "strongest_bragg_peak_of_the_cations": 0.224, "closest_pair_across_without_hydrogen": {"atoms": "Se–O", "angstrom": 2.91}, "hydrogens_on_no_anion": 0, "oxygens_with_two_or_more_hydrogens": 1, "quench_ps": 13.8, "structure_from_learned_potential": {"lattice_angstrom": [[11.46, 0.0, 0.0], [-5.73, 9.924, 0.0], [0.0, 0.0, 25.753]], "sites_fractional": [["Mo", 0.1907, 0.6819, 0.0524], ["Se", 0.8576, 0.3488, 0.9878], ["Se", 0.8571, 0.3474, 0.1165], ["Mo", 0.3571, 0.0149, 0.0523], ["Se", 0.024, 0.6817, 0.9883], ["Se", 0.0245, 0.6823, 0.1167], ["Mo", 0.1931, 0.1821, 0.0523], ["Se", 0.8579, 0.8483, 0.988], ["Se", 0.8576, 0.8491, 0.1167], ["Mo", 0.3578, 0.5147, 0.0524], ["Se", 0.0263, 0.1824, 0.9887], ["Se", 0.0267, 0.1834, 0.1153], ["Mo", 0.5227, 0.8468, 0.0515], ["Se", 0.1915, 0.5156, 0.9881], ["Se", 0.1911, 0.5154, 0.1166], ["Mo", 0.5245, 0.3486, 0.0528], ["Se", 0.1914, 0.0153, 0.9876], ["Se", 0.1913, 0.0151, 0.1166], ["Mo", 0.6914, 0.6817, 0.0526], ["Se", 0.3588, 0.3488, 0.9881], ["Se", 0.3579, 0.3488, 0.1169], ["Mo", 0.8585, 0.0148, 0.0523], ["Se", 0.5243, 0.6802, 0.9878], ["Se", 0.524, 0.6821, 0.1165], ["Mo", 0.6907, 0.1819, 0.0518], ["Se", 0.3565, 0.8483, 0.9876], ["Se", 0.3577, 0.8484, 0.1163], ["Mo", 0.8578, 0.5153, 0.0526], ["Se", 0.524, 0.1822, 0.9884], ["Se", 0.5242, 0.181, 0.1166], ["Mo", 0.0245, 0.8487, 0.0524], ["Se", 0.6911, 0.515, 0.9884], ["Se", 0.6912, 0.5153, 0.1167], ["Mo", 0.0249, 0.3495, 0.0521], ["Se", 0.6923, 0.0144, 0.988], ["Se", 0.6887, 0.0137, 0.1151], ["Ta", 0.8638, 0.8379, 0.385], ["O", 0.9095, 0.9493, 0.3208], ["O", 0.5371, 0.1637, 0.3925], ["Ta", 0.6304, 0.5258, 0.6411], ["Ta", 0.7084, 0.2775, 0.5734], ["O", 0.3418, 0.6065, 0.6929], ["La", 0.4804, 0.3772, 0.5192], ["O", 0.5946, 0.3974, 0.3478], ["O", 0.9469, 0.0773, 0.726], ["Ta", 0.6321, 0.166, 0.4531], ["O", 0.4629, 0.2299, 0.8614], ["Ta", 0.5104, 0.7624, 0.6734], ["O", 0.7169, 0.1391, 0.5303], ["O", 0.0608, 0.5782, 0.4574], ["O", 0.1366, 0.1444, 0.4973], ["O", 0.5022, 0.1345, 0.7741], ["Ta", 0.9382, 0.1064, 0.6426], ["O", 0.3703, 0.2255, 0.4401], ["Ta", 0.361, 0.5176, 0.3324], ["O", 0.7852, 0.8804, 0.5346], ["O", 0.6661, 0.9918, 0.314], ["O", 0.0968, 0.561, 0.6582], ["O", 0.7948, 0.6883, 0.5977], ["O", 0.3274, 0.8598, 0.3409], ["Ta", 0.1048, 0.244, 0.7426], ["O", 0.7881, 0.3285, 0.7217], ["O", 0.7782, 0.4019, 0.4357], ["Ta", 0.1299, 0.8262, 0.7374], ["O", 0.7775, 0.626, 0.7849], ["Ta", 0.7615, 0.0643, 0.8484], ["O", 0.0355, 0.6436, 0.5676], ["O", 0.1222, 0.1924, 0.811], ["Ta", 0.1667, 0.3017, 0.5399], ["O", 0.6803, 0.4306, 0.5772], ["O", 0.8003, 0.1872, 0.4315], ["O", 0.0743, 0.0435, 0.6258], ["Ta", 0.1922, 0.0618, 0.4464], ["O", 0.4532, 0.8857, 0.6554], ["O", 0.7386, 0.5685, 0.2503], ["O", 0.0122, 0.5989, 0.7493], ["O", 0.9358, 0.1965, 0.2957], ["O", 0.5313, 0.6911, 0.3302], ["O", 0.1075, 0.882, 0.8], ["O", 0.6087, 0.6543, 0.6836], ["O", 0.3371, 0.0311, 0.566], ["O", 0.5748, 0.7891, 0.604], ["O", 0.0424, 0.7859, 0.3391], ["La", 0.5154, 0.9428, 0.5646], ["La", 0.6335, 0.0978, 0.7038], ["Ta", 0.0205, 0.4872, 0.5923], ["O", 0.7686, 0.0852, 0.6391], ["O", 0.5255, 0.5476, 0.5853], ["O", 0.1591, 0.4663, 0.5632], ["Ta", 0.1793, 0.5775, 0.7221], ["La", 0.878, 0.0637, 0.4843], ["O", 0.1328, 0.424, 0.7624], ["O", 0.3092, 0.4258, 0.4952], ["O", 0.6237, 0.8822, 0.7234], ["O", 0.974, 0.8034, 0.6995], ["La", 0.2801, 0.1199, 0.8002], ["Ta", 0.9408, 0.3955, 0.4534], ["O", 0.5744, 0.1605, 0.6178], ["O", 0.5825, 0.2441, 0.508], ["O", 0.9865, 0.4117, 0.3762], ["La", 0.5182, 0.8603, 0.379], ["Ta", 0.8219, 0.4872, 0.7483], ["O", 0.5059, 0.6719, 0.7965], ["O", 0.2356, 0.0551, 0.3724], ["O", 0.7454, 0.1394, 0.7892], ["O", 0.8889, 0.4079, 0.5272], ["O", 0.3849, 0.1403, 0.3007], ["O", 0.7381, 0.8717, 0.4136], ["O", 0.9209, 0.4489, 0.2785], ["O", 0.8571, 0.353, 0.6213], ["O", 0.7045, 0.8174, 0.2463], ["O", 0.8498, 0.0631, 0.209], ["O", 0.7715, 0.5423, 0.688], ["Ta", 0.961, 0.8461, 0.6234], ["O", 0.8758, 0.7025, 0.4225], ["Ta", 0.6281, 0.7161, 0.5427], ["O", 0.2558, 0.7559, 0.7461], ["O", 0.0626, 0.2819, 0.6697], ["O", 0.2017, 0.9185, 0.2472], ["La", 0.7883, 0.8245, 0.745], ["Ta", 0.2119, 0.9167, 0.3215], ["O", 0.2006, 0.4739, 0.294], ["Ta", 0.0127, 0.3785, 0.3088], ["La", 0.2802, 0.6096, 0.4804], ["O", 0.1991, 0.9227, 0.4769], ["O", 0.2918, 0.7786, 0.54], ["Ta", 0.6389, 0.6508, 0.2779], ["La", 0.8366, 0.5355, 0.3529], ["O", 0.9376, 0.1701, 0.8719], ["Ta", 0.1897, 0.8622, 0.5554], ["O", 0.8415, 0.9026, 0.6526], ["O", 0.7308, 0.8969, 0.8309], ["O", 0.7507, 0.6841, 0.3371], ["O", 0.0125, 0.8512, 0.548], ["La", 0.3161, 0.1404, 0.6439], ["O", 0.2533, 0.2321, 0.7237], ["La", 0.8622, 0.6217, 0.5075], ["O", 0.2632, 0.9977, 0.7197], ["O", 0.0429, 0.3159, 0.4773], ["O", 0.1443, 0.8554, 0.6283], ["Ta", 0.6012, 0.2175, 0.8326], ["O", 0.6492, 0.5981, 0.4956], ["O", 0.6316, 0.1028, 0.8807], ["O", 0.7367, 0.3934, 0.8156], ["O", 0.533, 0.9808, 0.4596], ["O", 0.9861, 0.1809, 0.5705], ["O", 0.5023, 0.3574, 0.6611], ["O", 0.0088, 0.9893, 0.4222], ["O", 0.332, 0.6029, 0.3895], ["Ta", 0.8085, 0.0005, 0.2794], ["O", 0.508, 0.7445, 0.5039], ["Ta", 0.438, 0.2492, 0.3657], ["O", 0.46, 0.5105, 0.2673], ["O", 0.3437, 0.3588, 0.3587], ["O", 0.2881, 0.2838, 0.5808], ["H", 0.7324, 0.5184, 0.2193], ["H", 0.1226, 0.8667, 0.2264], ["H", 0.9117, 0.1554, 0.2004], ["H", 0.4392, 0.1651, 0.2698], ["H", 0.4665, 0.598, 0.8205], ["H", 0.7505, 0.6022, 0.8205], ["H", 0.5619, 0.7514, 0.8175], ["H", 0.0204, 0.1832, 0.8523]]}, "structure_after_r2scan": {"lattice_angstrom": [[11.46, 0.0, 0.0], [-5.73, 9.924, 0.0], [0.0, 0.0, 25.753]], "sites_fractional": [["Mo", 0.2459, 0.7129, 0.0373], ["Se", 0.9135, 0.3803, 0.9718], ["Se", 0.9121, 0.3788, 0.1014], ["Mo", 0.4134, 0.0467, 0.0372], ["Se", 0.0794, 0.7128, 0.9726], ["Se", 0.0792, 0.7128, 0.1017], ["Mo", 0.2472, 0.2138, 0.0381], ["Se", 0.9137, 0.8794, 0.972], ["Se", 0.9132, 0.8807, 0.1019], ["Mo", 0.4128, 0.546, 0.0377], ["Se", 0.0828, 0.2139, 0.973], ["Se", 0.0784, 0.2124, 0.102], ["Mo", 0.5773, 0.8778, 0.0362], ["Se", 0.2463, 0.5459, 0.9729], ["Se", 0.2455, 0.546, 0.1019], ["Mo", 0.5793, 0.3813, 0.0383], ["Se", 0.2464, 0.047, 0.9729], ["Se", 0.2463, 0.0455, 0.1019], ["Mo", 0.7467, 0.7145, 0.0371], ["Se", 0.4129, 0.3798, 0.9732], ["Se", 0.4129, 0.3805, 0.103], ["Mo", 0.9142, 0.046, 0.0365], ["Se", 0.5783, 0.711, 0.9722], ["Se", 0.5797, 0.714, 0.1018], ["Mo", 0.7463, 0.214, 0.0362], ["Se", 0.4107, 0.8791, 0.9723], ["Se", 0.4131, 0.8794, 0.1016], ["Mo", 0.9131, 0.5461, 0.0371], ["Se", 0.5794, 0.2171, 0.9739], ["Se", 0.5806, 0.2134, 0.1019], ["Mo", 0.0791, 0.8795, 0.0372], ["Se", 0.7458, 0.5467, 0.9729], ["Se", 0.7478, 0.5486, 0.1017], ["Mo", 0.0792, 0.3792, 0.0371], ["Se", 0.7461, 0.0441, 0.9726], ["Se", 0.7447, 0.0456, 0.0995], ["Ta", 0.8642, 0.8335, 0.3839], ["O", 0.8938, 0.9524, 0.3219], ["O", 0.5379, 0.1773, 0.3944], ["Ta", 0.62, 0.5219, 0.644], ["Ta", 0.701, 0.27, 0.5779], ["O", 0.3232, 0.6096, 0.6965], ["La", 0.4623, 0.3573, 0.5271], ["O", 0.5753, 0.4022, 0.345], ["O", 0.925, 0.0631, 0.7277], ["Ta", 0.6194, 0.1626, 0.4564], ["O", 0.4395, 0.2085, 0.864], ["Ta", 0.4868, 0.7571, 0.6703], ["O", 0.7107, 0.133, 0.5351], ["O", 0.0329, 0.567, 0.4565], ["O", 0.1301, 0.1478, 0.4997], ["O", 0.4824, 0.1278, 0.7732], ["Ta", 0.9212, 0.0901, 0.646], ["O", 0.3664, 0.2266, 0.4441], ["Ta", 0.3359, 0.5016, 0.3374], ["O", 0.7546, 0.8491, 0.5328], ["O", 0.6389, 0.9715, 0.3217], ["O", 0.0801, 0.5659, 0.6639], ["O", 0.8046, 0.6583, 0.6135], ["O", 0.315, 0.8537, 0.3543], ["Ta", 0.0844, 0.2319, 0.7446], ["O", 0.7611, 0.3289, 0.7277], ["O", 0.7528, 0.3866, 0.4461], ["Ta", 0.1063, 0.8105, 0.7516], ["O", 0.7994, 0.6447, 0.8017], ["Ta", 0.744, 0.0568, 0.8551], ["O", 0.0325, 0.6408, 0.5673], ["O", 0.0959, 0.1796, 0.8135], ["Ta", 0.1543, 0.296, 0.5476], ["O", 0.6702, 0.422, 0.5775], ["O", 0.7895, 0.1778, 0.4386], ["O", 0.065, 0.0347, 0.6351], ["Ta", 0.1841, 0.064, 0.4492], ["O", 0.4387, 0.8892, 0.6562], ["O", 0.6751, 0.5477, 0.2351], ["O", 0.9916, 0.587, 0.7561], ["O", 0.8924, 0.1912, 0.2923], ["O", 0.5229, 0.6523, 0.3468], ["O", 0.0919, 0.8749, 0.8136], ["O", 0.5816, 0.6482, 0.6795], ["O", 0.3225, 0.0261, 0.5695], ["O", 0.5277, 0.7679, 0.5965], ["O", 0.0367, 0.8099, 0.3496], ["La", 0.4973, 0.9471, 0.5649], ["La", 0.6243, 0.0909, 0.7071], ["Ta", 0.0073, 0.4854, 0.5988], ["O", 0.7526, 0.0727, 0.6407], ["O", 0.5249, 0.5468, 0.5862], ["O", 0.1419, 0.4536, 0.5741], ["Ta", 0.1594, 0.5714, 0.7281], ["La", 0.8695, 0.0498, 0.4873], ["O", 0.1136, 0.412, 0.764], ["O", 0.301, 0.4256, 0.5059], ["O", 0.6018, 0.8687, 0.7224], ["O", 0.9625, 0.7924, 0.7067], ["La", 0.2568, 0.1108, 0.8065], ["Ta", 0.9217, 0.3815, 0.4587], ["O", 0.5641, 0.1555, 0.6222], ["O", 0.5598, 0.2182, 0.5152], ["O", 0.9521, 0.3881, 0.3805], ["La", 0.5068, 0.8323, 0.3902], ["Ta", 0.7986, 0.4827, 0.7602], ["O", 0.541, 0.6602, 0.7987], ["O", 0.2334, 0.0637, 0.3758], ["O", 0.7231, 0.1326, 0.7956], ["O", 0.8801, 0.4015, 0.5333], ["O", 0.377, 0.1311, 0.3045], ["O", 0.7381, 0.8669, 0.4148], ["O", 0.8983, 0.4599, 0.2874], ["O", 0.8436, 0.3515, 0.6283], ["O", 0.6719, 0.7987, 0.256], ["O", 0.8116, 0.0364, 0.2096], ["O", 0.7222, 0.5445, 0.7108], ["Ta", 0.9554, 0.8342, 0.6306], ["O", 0.8563, 0.6939, 0.4271], ["Ta", 0.5875, 0.6982, 0.535], ["O", 0.2358, 0.7442, 0.7581], ["O", 0.0414, 0.2693, 0.672], ["O", 0.1995, 0.8943, 0.2544], ["La", 0.755, 0.7931, 0.7462], ["Ta", 0.2116, 0.9172, 0.3283], ["O", 0.1689, 0.4577, 0.3017], ["Ta", 0.9809, 0.3709, 0.3113], ["La", 0.2467, 0.5908, 0.4819], ["O", 0.184, 0.9219, 0.4807], ["O", 0.2797, 0.7771, 0.5384], ["Ta", 0.6142, 0.6308, 0.2832], ["La", 0.8142, 0.5211, 0.3651], ["O", 0.9224, 0.1768, 0.875], ["Ta", 0.175, 0.8565, 0.5566], ["O", 0.8244, 0.8855, 0.6519], ["O", 0.7127, 0.891, 0.8365], ["O", 0.762, 0.6831, 0.3326], ["O", 0.9938, 0.8426, 0.5536], ["La", 0.3023, 0.1236, 0.6514], ["O", 0.2356, 0.2228, 0.7276], ["La", 0.8418, 0.6133, 0.5139], ["O", 0.2345, 0.9788, 0.7287], ["O", 0.0394, 0.322, 0.4833], ["O", 0.1382, 0.8505, 0.6308], ["Ta", 0.5794, 0.2003, 0.8332], ["O", 0.6224, 0.577, 0.4958], ["O", 0.5996, 0.0806, 0.8819], ["O", 0.7131, 0.3836, 0.8246], ["O", 0.5168, 0.978, 0.4612], ["O", 0.9708, 0.1586, 0.5729], ["O", 0.4909, 0.3482, 0.658], ["O", 0.0022, 0.9877, 0.4243], ["O", 0.3061, 0.5947, 0.3932], ["Ta", 0.7798, 0.9898, 0.2829], ["O", 0.4839, 0.7333, 0.4891], ["Ta", 0.4264, 0.2473, 0.3687], ["O", 0.4238, 0.5145, 0.2707], ["O", 0.3189, 0.3432, 0.3632], ["O", 0.2703, 0.2697, 0.588], ["H", 0.716, 0.4935, 0.2284], ["H", 0.1186, 0.837, 0.2354], ["H", 0.8743, 0.1285, 0.2007], ["H", 0.4336, 0.1501, 0.2744], ["H", 0.5401, 0.5897, 0.8195], ["H", 0.8101, 0.6509, 0.8389], ["H", 0.5869, 0.7411, 0.8212], ["H", 0.0006, 0.1831, 0.8542]]}, "definitions": "The barrier for holes is the channel's valence edge less the insulator's, and that for electrons is the insulator's conduction edge less the channel's. By our own rule, the glass's valence edge passes over one filled level for every 20 anions, which in oxides usually puts it 0.2 to 0.7 eV under the highest, and with nitrogen can put it further. Its conduction edge passes over up to as many empty levels that are spread over fewer than ten atoms.", "run_times": ["r²SCAN and HSE06 on the channel in our DFT code, 2 runs (3 to 12 atoms): 10 to 58 s each on 16 vCPUs (AMD EPYC).", "melt, quench and vibrations of the glass with PET-MAD, 6 runs (96 atoms): 793 to 2,011 s each on 4 vCPUs (AMD EPYC, Intel Xeon).", "r²SCAN relaxation of the glass in our DFT code, 6 runs (96 atoms): 142 to 574 s each on 16 vCPUs (AMD EPYC, Intel Xeon).", "levels of the glass in our DFT code, once with HSE06 and twice with dielectric-dependent PBE0, 6 runs (96 atoms): 222 to 411 s each on 16 vCPUs (AMD EPYC, Intel Xeon).", "melt and quench of the film with PET-MAD, 16 runs (127 atoms): 1,519 to 6,025 s each on 4 vCPUs (AMD EPYC).", "relaxation of the sheet on the film with PET-MAD and D3, 16 runs (163 atoms): 392 to 1,162 s each on 4 vCPUs (AMD EPYC).", "r²SCAN+rVV10 relaxation of the stack in our DFT code, 16 runs (163 atoms): 99 to 319 s each on 16 vCPUs (AMD EPYC, Intel Xeon)."]}